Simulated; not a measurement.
{"fragment": "Ti(N(CH3)2)2(CH3)Cl", "formula": "TiC5H15N2Cl", "face": "γ-TiAl(110)", "about": "Part of a network of reactions for the thermal atomic layer deposition of TiAl on itself. The slab was cut from the crystal at rev-vdW-DF2's lattice (a = 2.808, c = 4.064 Å), and is 8.4 Å thick, with its lowest 57% of atoms held and Al outermost. Its indices are those of the usual four-atom cell, whose a is √2 times that one. In rev-vdW-DF2 it had the lowest surface energy, by only 1 to 3%, of 8 endings of 5 low-index faces that aren't polar, each in its smallest cell, at chemical potentials midway between those of the film's equilibria with its two neighbouring solids. In rev-vdW-DF2's tests of this slab with Cl, CO and an adatom, a finer k-mesh than the energies' moved an energy of adsorption by up to 0.02 eV (1.3%), a wider cell (where the site was the same) by 0.02 eV (1.4%), and more held layers by 0.09 eV (6.0%), where the percentages are of those energies' mean size. The film is taken to be this form of the crystal, though it may grow in another, or be amorphous. The clean slab has no moment in rev-vdW-DF2, but r²SCAN+rVV10 has a magnetic state that is 5 meV an atom lower, which isn't used.", "method": "Plane-wave PAW DFT. rev-vdW-DF2 made the structures and vibrations, from starts that learned potentials proposed, and r²SCAN+rVV10, optB88-vdW and RPBE are single points on those structures. optB88-vdW is close kin to rev-vdW-DF2, so their agreement shows little, and RPBE has no dispersion, so it binds large fragments too weakly. A star marks what is adsorbed. Each fragment is alone in its cell on a clean face, where a film that grows is crowded and rough. Energies are electronic, with no zero-point energy unless they say so. The slab is Al48Ti36, with its lowest 48 atoms held, in a cell of 1.37 nm² by 25 Å, with a dipole correction. Its k-mesh is 2×2 shifted for structures and 3×3 for energies, which are extrapolated from a Gaussian smearing of 0.2 eV. Each energy had a search for lower electronic states. rev-vdW-DF2's also tested for a magnet, and the other methods have spin only where it found one. Free molecules and solids were relaxed in rev-vdW-DF2 too, in cells and meshes of their own, and each method has one cutoff for them and the slab. Atoms count as bonded within 1.22 times the sum of their covalent radii plus 0.1 Å, and hollows of different stacking aren't told apart. Wavenumbers are with the slab held still, so by the reduced mass the stretch of a bond to one of its atoms is too low, by up to about half where that atom is much the lighter.", "search": "The learned potential PET-MAD relaxed 112 starts, which were made by docking it at random sites. It then tried 96 changes to the lowest. Another learned potential relaxed 144 more starts. DFT relaxed 2 of the proposed structures.", "known_errors": ["Against 9 binding energies of H, O and small molecules on Ru, Rh and Ir, derived from measurements, the mean absolute error was 0.33 eV (29% of the mean size) in rev-vdW-DF2, 0.49 (43%) in r²SCAN+rVV10, 0.33 (29%) in optB88-vdW and 0.29 (25%) in RPBE. In rev-vdW-DF2, all of them were too strong. RPBE's error is mostly that of NH₃ and two alkanes, which it binds too weakly or not at all. In rev-vdW-DF2, 7 differences between them of over 0.2 eV (0.61 on average) were 25% off, and 100% had the right sign. So rev-vdW-DF2 missed our pass mark (0.2 eV and 25%, with differences under 50% off and 85% right in sign). Trends between faces are barely tested. No measured case had a halogen, a precursor or a large ligand, or was on Mo or a compound.", "In all 26 whole reactions that were checked against tabulated enthalpies (of metal halides, carbonyls and RuO₄), all four methods put the way from the gaseous precursor to the film too far uphill, by a mean 1.6 to 1.9 eV a molecule (47% to 57% of the mean size). Their spread doesn't show this error, and how it's shared among the steps is unknown.", "A random 75 early fragments were searched again, about three times as hard and from another seed. In rev-vdW-DF2 that found a state over 0.1 eV lower (3% of a mean formation energy) in 6 of them, by at most 0.8 eV. The larger ones among them had had about 50 to 65 starts on PET-MAD, where later ones have 112."], "first_starts_that_became_something_else_on_PET-MAD": {"Ti(N(CH3)2)2Cl* + CH3*": 6, "Ti(N(CH3)2)2(CH3)* + Cl*": 2}, "formation_energy_eV": {"reaction": "Ti(solid) + 5 CH4(g) + 2 NH3(g) + HCl(g) → Ti(N(CH3)2)2(CH3)Cl* + 6 H2(g)", "rev-vdW-DF2": -0.13, "r²SCAN+rVV10": 0.02, "optB88-vdW": -0.47, "RPBE": 2.81, "range": "3.28 eV, 383% of their mean size (0.49 eV without RPBE)", "signs": "differ, but only by RPBE's"}, "in_rev-vdW-DF2": {"bonded": "Ti to 4 Al and 1 Ti; C to 1 Al; N to 1 Al (×2); Cl to 1 Al", "bonds_to_the_slab_Å": {"Ti1–Al(s)": [2.76, 2.84, 2.88, 2.96], "Ti1–Ti(s)": [2.78], "C2–Al(s)": [2.2], "N10–Al(s)": [1.97], "N19–Al(s)": [1.97], "Cl24–Al(s)": [2.42]}, "own_bonds_Å": {"Ti1–C2": 2.3, "Ti1–N10": 2.29, "C6–N10": 1.49, "N10–C11": 1.47, "Ti1–N19": 2.28, "C15–N19": 1.48, "N19–C20": 1.48, "Ti1–Cl24": 2.43}, "bader_charge_e": -1.74, "bader_charges_e": {"Ti1": 1.26, "C2": -0.68, "C6": 0.3, "N10": -1.34, "C11": 0.3, "C15": 0.3, "N19": -1.34, "C20": 0.29, "Cl24": -0.76}, "work_function_eV": {"clean": 4.29, "with_it": 3.81}, "d_band_centre_of_the_bonded_atoms_when_clean_eV": 1.13, "largest_move_of_a_slab_atom_Å": 0.2, "poses_and_their_eV_above_it_on_the_structures_mesh": [["Ti to 4 Al and 1 Ti; C to 1 Al; N to 1 Al (×2); Cl to 1 Al", 0.0], ["Ti to 4 Al and 1 Ti; C to 1 Al; N to 1 Al (×2); Cl to 1 Al", 0.31]], "structure_Å": "Ti1 0.00 0.00 1.58; C2 1.50 1.58 2.32; H3 2.58 1.59 2.54; H4 1.07 1.01 3.19; H5 1.15 2.61 2.42; C6 -2.87 0.98 2.92; H7 -3.61 1.80 2.98; H8 -2.58 0.70 3.95; H9 -3.37 0.12 2.45; N10 -1.70 1.43 2.13; C11 -1.33 2.74 2.68; H12 -2.22 3.40 2.74; H13 -0.59 3.25 2.04; H14 -0.91 2.65 3.70; C15 2.93 -0.98 2.81; H16 3.43 -0.18 2.24; H17 3.64 -1.82 2.88; H18 2.72 -0.63 3.83; N19 1.70 -1.43 2.12; C20 1.32 -2.71 2.75; H21 1.00 -2.56 3.79; H22 0.51 -3.20 2.20; H23 2.20 -3.39 2.76; Cl24 -1.53 -1.68 2.45; Ti(s) -0.07 -0.03 -1.20; Al(s) -2.12 -1.46 0.11; Al(s) 1.97 -1.48 0.17; Al(s) -2.10 1.41 0.20; Al(s) 1.92 1.40 0.17"}, "run_times": ["a search for a fragment's poses with the learned potential PET-MAD (108 atoms): 980 s on 16 vCPUs (AMD EPYC).", "relaxations with a learned potential, and not DFT (108 atoms): 31 s on one shared H100.", "rev-vdW-DF2 relaxation of a slab, 3 runs (84 to 108 atoms): 24 to 215 s each on 16 vCPUs (AMD EPYC, Intel Xeon).", "rev-vdW-DF2 single point on a slab, with a search for lower electronic states, 3 runs (84 to 108 atoms): 22 to 602 s each on 16 vCPUs (AMD EPYC, Intel Xeon).", "r²SCAN+rVV10 single point on a slab, with a search for lower electronic states, 2 runs (84 to 108 atoms): 85 to 141 s each on 16 vCPUs (AMD EPYC).", "optB88-vdW single point on a slab, with a search for lower electronic states, 2 runs (84 to 108 atoms): 35 to 222 s each on 16 vCPUs (AMD EPYC, Intel Xeon).", "RPBE single point on a slab, with a search for lower electronic states, 2 runs (84 to 108 atoms): 26 to 169 s each on 16 vCPUs (AMD EPYC, Intel Xeon).", "rev-vdW-DF2 force constants of an adsorbate by finite differences in the DFT code, 4 runs (108 atoms): 426 to 747 s each on 16 vCPUs (AMD EPYC, Intel Xeon)."]}